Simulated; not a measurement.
{"formula": "Ca5MgGa2", "space_group": "I4/mcm", "property": "relaxed structure and formation energy", "method": {"name": "r²SCAN", "program": "dft", "known_error": "On alloys and other crystals with few anions or none in our tests, it missed measured formation enthalpies by 0.05 eV per atom and volumes by 1.5% on average. Its competing phases and elements may have used any of our builds. Put on one zero, their energies agreed within 0.13 meV per atom in nine of ten, but about one magnetic run in fifty ended in another state."}, "notes": ["A learned potential took the relaxation's first steps, and DFT finished it. No distortion of lower symmetry was looked for, except any that an order of spins or orbitals brings, so the crystal may be unstable against one.", "The hull is built from a list of measured and predicted phases of these elements, in the same method. Most of those were relaxed by a learned potential and then loosely by DFT, which in a few left the potential's cell as it was.", "The states at the Fermi level are averaged over about 0.1 eV.", "A label such as Ca1 counts that element's sites, in the structure's order.", "The formation energy is relative to fcc Ca, hcp Mg and α-Ga.", "Our list of phases has no other structure of this formula, so none was compared."], "caution": "Some of these results are doubtful; see the notes after them.", "values": {"formation_energy_eV_per_atom": -0.3, "energy_above_hull_meV_per_atom": 37, "cohesive_energy_eV_per_atom": 2.53, "band_gap_eV": 0.0, "states_at_fermi_level_per_eV_per_atom": 0.97, "unenhanced_sommerfeld_coefficient_mJ_per_K2_per_mol_of_atoms": 2.28, "density_g_per_cm3": 2.38, "volume_Å3_per_atom": 31.72, "magnetic_order": "ferromagnetic", "kind_of_order_is_decided_in_this_method": false, "net_moment_μB_per_formula_unit": 0.28, "dimensions_of_bonding": 3, "is_polar": false, "nearest_neighbours_Å": {"Ga–Ga": 2.62, "Ca–Ga": 3.15, "Ca–Mg": 3.49}, "neighbours": {"Ca1": "4 Ga at 3.28 Å, 8 Ca at 3.66 Å and 2 Mg at 3.82 Å", "Ca2": "3 Ga (2 at 3.15 and 1 at 3.23 Å), 2 Mg at 3.49 Å and 4 Ca (2 at 3.66, 1 at 3.95 and 1 at 3.96 Å)", "Mg": "10 Ca (8 at 3.49 and 2 at 3.82 Å)", "Ga": "1 Ga at 2.62 Å and 8 Ca (4 at 3.15, 2 at 3.23 and 2 at 3.28 Å)"}, "lowest_mixture_of_other_formulas": [{"formula": "Ca28Ga11", "space_group": "Imm2", "share_of_atoms": 0.7, "formation_energy_eV_per_atom": -0.362, "structure_is_from": "the Materials Project"}, {"formula": "CaMg2", "space_group": "P6_3/mmc", "share_of_atoms": 0.188, "formation_energy_eV_per_atom": -0.131, "structure_is_from": "the Materials Project"}, {"formula": "Ca8Ga7", "space_group": "P2_13", "share_of_atoms": 0.113, "formation_energy_eV_per_atom": -0.519, "structure_is_by_analogy": true}], "energy_above_that_mixture_meV_per_atom": 37}, "structure": {"cell": {"a": 8.151, "c": 15.279}, "sites": [["Ca", "4c", 0, 0, 0], ["Ca", "16l", 0.1716, 0.6716, 0.1352], ["Mg", "4a", 0, 0, 0.25], ["Ga", "8h", 0.3865, 0.8865, 0]], "relaxed_in": "r²SCAN", "before_relaxation": {"source": "a calculated one from the Alexandria database", "space_group": "I4/mcm", "cell": {"a": 8.261, "c": 14.788}, "sites": [["Ca", "4c", 0, 0, 0], ["Ca", "16l", 0.1684, 0.6684, 0.1371], ["Mg", "4a", 0, 0, 0.25], ["Ga", "8h", 0.3806, 0.8806, 0]]}}, "notes_on_the_results": {"notes": ["The relaxed crystal is itself among the listed phases, one from Alexandria.", "The magnetic order is undecided, since no order with opposed spins was tried. DFT often gives a metal weak moments that the real one lacks, so this one's may not be real."]}, "run_times": {"relaxation_and_ground_state": ["The learned potential PET-MAD, first guess at the structure, which DFT may not use (16 atoms): 11 s on 4 vCPUs (AMD EPYC).", "r²SCAN single point, 4 runs (16 atoms): from 11 s (75 k-points, light settings) to 53 s (75 k-points, spin-polarised, light settings) on 4 vCPUs (AMD EPYC), summing to 2.0 min.", "r²SCAN single point, 2 runs (16 atoms, 200 k-points): 10 s and 39 s (spin-polarised) on 16 vCPUs (AMD EPYC).", "r²SCAN relaxation, 2 runs (16 atoms, 75 k-points, spin-polarised, 7 steps): 39 to 41 s each on 16 vCPUs (AMD EPYC).", "r²SCAN single point with band energies (16 atoms, 200 k-points, bands at 61 k-points, spin-polarised): 64 s on 16 vCPUs (AMD EPYC).", "Together these used 60 vCPU-minutes."]}}